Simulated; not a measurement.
{"formula": "CaRhIn4", "space_group": "Cmcm", "property": "plasma frequency and Fermi velocity", "method": {"name": "r²SCAN", "program": "The DFT code and BoltzTraP2 26.3.1", "known_error": "In our tests on 28 metals, its plasma frequencies missed the measured ones by 13% in the median and were mostly too high, most of all in the magnets Fe and FeSn, at 1.7 and 2.6 times the measured."}, "notes": ["BoltzTraP2 interpolated the bands from 914 irreducible k-points. The sums over the Fermi surface are at 300 K, without spin–orbit coupling. The plasma frequency is Drude's, unscreened. All electrons are taken to have one mean free path λ, which isn't calculated. Correlations that make electrons heavier are left out."], "caution": "The crystal's structure or ground state is in some doubt; see the notes after the results.", "structure": {"cell": {"a": 4.463, "b": 16.828, "c": 7.423}, "sites": [["Ca", "4c", 0, 0.3718, 0.25], ["Rh", "4c", 0, 0.7254, 0.25], ["In", "4a", 0, 0, 0], ["In", "4c", 0, 0.5677, 0.25], ["In", "8f", 0, 0.1848, 0.0485]], "relaxed_in": "r²SCAN", "starting_structure": "a calculated one from the Alexandria database"}, "values": {"plasma_frequency_eV": 4.65, "rms_fermi_velocity_1e5_m_per_s": 6.81, "resistivity_times_mean_free_path_1e-16_ohm_m2": 16.3, "lowest_plasma_frequency_eV": 4.01, "highest_plasma_frequency_eV": 5.65, "resistivity_times_mean_free_path_along_best_axis_1e-16_ohm_m2": 11.1, "resistivity_times_mean_free_path_along_worst_axis_1e-16_ohm_m2": 22.3}, "ground_state": {"method": "r²SCAN", "program": "dft", "energy_above_hull_meV_per_atom": 26, "magnetic_order": "none"}, "notes_on_the_results": {"notes": ["The plasma frequency is 5.65 eV along a, 4.10 along b and 4.01 along c, with a root mean square of 4.65. On their own k-mesh, these sums have 0.41 states per eV and atom at the Fermi level.", "The resistivity times λ is 11.1 × 10⁻¹⁶ Ω m² along a, 20.3 along b and 22.3 along c, with a harmonic mean of 16.3.", "The remaining notes are on the crystal's structure and ground state.", "The crystal lies 26 meV per atom above another structure of this formula, one from the Materials Project in space group Pmma."]}, "run_times": {"this_property": ["r²SCAN single point with band energies, 7 runs (12 atoms, 162 k-points): from 8 s (bands at 80 k-points) to 61 s (bands at 914 k-points) on 16 vCPUs, summing to 2.4 min.", "BoltzTraP2, band interpolation and Boltzmann transport, 4 runs (12 atoms, 8 bands): from 5 s (80 irreducible k-points) to 10 s (914 irreducible k-points) on 4 vCPUs (Intel Xeon), summing to 28 s.", "Together these used 40 vCPU-minutes."]}}